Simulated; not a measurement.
{"formula": "Rb3CaF6", "space_group": "P-1", "property": "orbital make-up of the electronic states", "method": {"name": "r²SCAN, with Löwdin's projections of the states", "program": "our DFT code", "known_error": "In our tests on 61 crystals, our DFT code and VASP agreed within 0.05 eV on a centre and 1 point on a share nine times in ten, but another choice of orbitals often changes a share by 10 to 60% of itself, and typically moves a centre by 0.1 eV, or by 0.3 for an early metal's d and 0.7 for a metal's p."}, "notes": ["Our DFT code projects the states on free atoms' orbitals, made orthogonal by Löwdin's method, and our own script averages over energy, so counts and shares are approximate.", "A shell's centre is the mean energy of the middle 80% of its filled states, over all its element's atoms, and its marks are the means around their 10% and 90% points. Its count includes its share of the bonds, so a formally empty shell has one too.", "What a shell has below the lowest energy that is counted, as in the 2s bands of N, O and F, is left out, so its count can be short.", "Energies are from the valence-band top, and states are counted down to −12 eV, or −17 for Rb 4p. A shell may have gaps between its marks, so its centre is a mean and needn't be a level. Weight in a distant band can pull a mark far out, and the centre too.", "The shares of the highest filled and the lowest empty state are means over any states that are degenerate with them. Those within 0.3 eV can differ, since a flatter band nearby can outweigh that state.", "The rest of the states lies in shells that aren't named, such as most elements' outer s, or in no orbital, as between the atoms. Most metals' empty p shells aren't projected on, so their neighbours' counts and shares take in part of that weight.", "The empty d shell of Ca is projected on for the shares, and not for the counts.", "The d shell of Ca is wide enough to take in part of the neighbours' states, so its weight in the filled states can be too high.", "These states are calculated without spin–orbit coupling, which would split Rb 4p.", "The remaining notes are on the crystal's structure and ground state.", "Where the moments lie on non-metals, the gap in r²SCAN can be far narrower than a hybrid functional's.", "r²SCAN can choose the wrong magnetic order, or give one to a crystal that really has none."], "caution": "The crystal's structure or ground state is in some doubt; see the notes after the results.", "structure": {"cell": {"a": 5.605, "b": 6.646, "c": 6.813, "alpha": 95.77, "beta": 113.6, "gamma": 114.42}, "sites": [["Rb", "1a", 0, 0, 0], ["Rb", "2i", 0.4591, 0.1866, 0.7283], ["Ca", "1g", 0, 0.5, 0.5], ["F", "2i", 0.0595, 0.7848, 0.3389], ["F", "2i", 0.2285, 0.7715, 0.8261], ["F", "2i", 0.501, 0.6025, 0.6179]], "relaxed_in": "r²SCAN", "starting_structure": "a calculated one from the Alexandria database"}, "values": {"filled_shells": {"Rb 4p": {"electrons_per_atom": 6.0, "centre_eV": -7.29, "lower_mark_eV": -7.7, "upper_mark_eV": -7.0}, "F 2p": {"electrons_per_atom": 5.7, "centre_eV": -1.02, "lower_mark_eV": -2.9, "upper_mark_eV": -0.2}}, "shares_within_0.3_eV_of_the_valence_band_top_percent": {"F 2p": 97, "the rest": 2}, "shares_within_0.3_eV_of_the_conduction_band_bottom_percent": {"F 2p": 97, "Ca 3d": 1, "the rest": 2}, "shares_of_the_highest_filled_state_percent": {"F 2p": 98, "the rest": 2}, "shares_of_the_lowest_empty_state_percent": {"F 2p": 97, "Ca 3d": 1, "the rest": 2}, "other_spins_edge_below_the_valence_band_top_eV": 0.03, "other_spins_edge_above_the_conduction_band_bottom_eV": 5.77, "top_and_bottom_have_opposite_spins": false}, "ground_state": {"method": "r²SCAN", "program": "our DFT code", "energy_above_hull_meV_per_atom": 70, "magnetic_order": "ferromagnetic", "kind_of_order_is_decided_in_this_method": false}, "notes_on_the_results": {"notes": ["The highest energy at which Rb 4p holds most of the states is −6.93 eV, and the next band begins 2.05 eV above that.", "The remaining notes are on the crystal's structure and ground state.", "The magnetic order is undecided, since the lowest states are too close to rank with confidence."]}, "run_times": {"this_property": ["Our DFT code, r²SCAN single point with density of states, 2 runs (10 atoms, 175 k-points, 1,300-point k-mesh for the density of states, spin-polarised): 2.0 to 2.5 min each on 16 vCPUs (Intel Xeon).", "Of these, the runs added for the analysis of the shells (methods run: r²SCAN) used 33 vCPU-minutes.", "Of these, the runs added for the analysis of the band edges (methods run: r²SCAN) used 39 vCPU-minutes.", "A calculation may also rest on runs that weren't added for it."]}}